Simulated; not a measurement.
{"formula": "Ag3Au4In2", "space_group": "C2/m", "property": "orbital make-up of the electronic states", "method": {"name": "r²SCAN, with Löwdin's projections of the states", "program": "our DFT code", "known_error": "In our tests on 61 crystals, our DFT code and VASP agreed within 0.05 eV on a centre and 1 point on a share nine times in ten, but another choice of orbitals often changes a share by 10 to 60% of itself, and typically moves a centre by 0.1 eV, or by 0.3 for an early metal's d and 0.7 for a metal's p."}, "notes": ["Our DFT code projects the states on free atoms' orbitals, made orthogonal by Löwdin's method, and our own script averages over energy, so counts and shares are approximate.", "A shell's centre is the mean energy of the middle 80% of its filled states, over all its element's atoms, and its marks are the means around their 10% and 90% points. Its count includes its share of the bonds, so a formally empty shell has one too.", "Energies are from the Fermi level, and states are counted down to −12 eV, or −17 for In 5s and In 5p. A shell may have gaps between its marks, so its centre is a mean and needn't be a level. Weight in a distant band can pull a mark far out, and the centre too.", "Densities of states are of both spins, and are converged to about 5%, except beside narrow peaks and in dips. Those at the Fermi level are averaged over about 0.1 eV, so beside a steep edge they take in its tail.", "The rest of the states lies in shells that aren't named, such as most elements' outer s, or in no orbital, as between the atoms. Most metals' empty p shells aren't projected on, so their neighbours' counts and shares take in part of that weight.", "These states are calculated without spin–orbit coupling, which would split Au 5d and In 5p."], "values": {"filled_shells": {"Ag 4d": {"electrons_per_atom": 9.8, "centre_eV": -4.94, "lower_mark_eV": -6.3, "upper_mark_eV": -3.5}, "Au 5d": {"electrons_per_atom": 9.7, "centre_eV": -4.69, "lower_mark_eV": -6.3, "upper_mark_eV": -3.2}, "In 5s": {"electrons_per_atom": 1.4, "centre_eV": -6.1, "lower_mark_eV": -8.8, "upper_mark_eV": -1.0}, "In 5p": {"electrons_per_atom": 2.5, "centre_eV": -3.85, "lower_mark_eV": -7.1, "upper_mark_eV": -0.5}}, "states_at_the_fermi_level_per_eV_per_atom": 0.29, "mean_states_per_eV_per_atom_in_ranges_from_the_fermi_level": {"−1.5 to 0 eV": 0.29, "−0.3 to 0 eV": 0.3, "0 to 0.3 eV": 0.28, "0 to 1.5 eV": 0.27}, "shares_at_the_fermi_level_percent": {"In 5p": 34, "Au 5d": 13, "In 5s": 11, "Ag 4d": 6, "the rest": 36}, "states_at_the_fermi_level_per_eV_per_atom_of_its_element": {"Ag 4d": 0.051, "Au 5d": 0.086, "In 5s": 0.15, "In 5p": 0.45}}, "structure": {"cell": {"a": 9.101, "b": 4.245, "c": 8.818, "beta": 105.33}, "sites": [["Ag", "2a", 0, 0, 0], ["Ag", "4i", 0.335, 0, 0.446], ["Au", "4i", 0.003, 0, 0.3356], ["Au", "4i", 0.3346, 0, 0.1105], ["In", "4i", 0.3306, 0, 0.7771]], "relaxed_in": "r²SCAN", "starting_structure": "a calculated one from the Alexandria database"}, "ground_state": {"method": "r²SCAN", "program": "our DFT code", "energy_above_hull_meV_per_atom": 30, "magnetic_order": "none"}, "notes_on_the_results": {"notes": ["Within 1.5 eV of the Fermi level the density of states, per eV and atom and averaged over about 0.1 eV, is highest (0.31) at −0.35 eV. Within 1.5 eV of the Fermi level it is lowest (0.24) at +0.95 eV."]}, "run_times": {"this_property": ["Our DFT code, r²SCAN single point with density of states (9 atoms, 324 k-points, 2,312-point k-mesh for the density of states): 42 s on 16 vCPUs (AMD EPYC)."]}}